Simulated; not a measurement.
{"formula": "PtGaO4", "space_group": "I4_1md", "property": "electronic permittivity and Born charges", "method": {"name": "HSE06 perturbation theory, with the ions held, on the structure from r²SCAN, in its magnetic order", "program": "dft", "known_error": "In our tests of HSE06 on 15 magnetic insulators, beside four in which it gave no value or didn't finish, the electronic permittivity was typically 6% from the measured one, and no crystal's mean error was much over 10%, except in two compounds of Eu, whose values were 20 and 51% too high, but no tested crystal had a moment on a 4d or 5d metal."}, "notes": ["HSE06, or a U, can also open a gap in a crystal that is really a metal, and an insulator's response then doesn't apply to it.", "The indices and the reflectance, at normal incidence, hold well below the gap and above the vibrations, and the polarisability is by Clausius and Mossotti's relation. A single permittivity is a mean over directions, and the single index and the reflectance follow from the mean electronic permittivity. The principal indices are listed lowest first, and the birefringence is their spread.", "Tensors have x along a and y in the plane of a and b, and a Born tensor is that of the atom at its site's listed position, with a row for each direction of the field. An element's sites are numbered in the structure's order.", "The structure's stability wasn't tested in HSE06.", "The remaining notes are on the crystal's structure and ground state.", "Without a U, r²SCAN can turn an insulating oxide or halide with moments into a metal.", "r²SCAN can give a metal moments that are too large, or that the real one lacks, and can choose the wrong order."], "caution": "Some of these results are doubtful; see the notes after them.", "values": {"electronic_permittivity": 15.9, "refractive_index": 3.99, "principal_refractive_indices": [3.221, 4.322, 4.322], "birefringence": 1.101, "reflectance_below_the_gap": 0.359, "electronic_polarisability_Å3_per_formula_unit": 12.4, "electronic_permittivity_tensor": [[18.7, 0, 0], [0, 18.7, 0], [0, 0, 10.4]], "born_charges_e": [{"site": "Pt", "mean": 4.67, "tensor": [[2.84, 0, 0], [0, 8.59, 0], [0, 0, 2.6]]}, {"site": "Ga", "mean": 4.49, "tensor": [[4.86, 0, 0], [0, 3.56, 0], [0, 0, 5.04]]}, {"site": "O1", "mean": -2.1, "tensor": [[-1.51, 0, 0], [0, -2.58, 0.89], [0, 0.76, -2.21]]}, {"site": "O2", "mean": -2.48, "tensor": [[-1.12, 0, 0], [0, -4.72, 0.25], [0, 0.22, -1.61]]}]}, "structure": {"cell": {"a": 6.37, "c": 6.157}, "sites": [["Pt", "4a", 0, 0, 0], ["Ga", "4a", 0, 0, 0.4854], ["O", "8b", 0, 0.3043, 0.4951], ["O", "8b", 0, 0.3068, 0.9935]], "relaxed_in": "r²SCAN", "starting_structure": "a calculated one from the Alexandria database"}, "ground_state": {"method": "r²SCAN", "program": "dft", "energy_above_hull_meV_per_atom": 34, "magnetic_order": "ferromagnetic"}, "notes_on_the_results": {"notes": ["The crystal has no gap in r²SCAN, and a separate run found one of 0.21 eV in HSE06. That gap is without spin–orbit coupling, which could narrow or close it.", "Where the gap without exact exchange is narrow or closed, as it is here, HSE06's electronic permittivity can be far off."]}, "run_times": {"this_property": ["HSE06 single point (12 atoms, 4×4×4 k-mesh, spin-polarised): 37 s on 16 vCPUs (Intel Xeon).", "HSE06 DFPT permittivity and Born charges with their ground state (12 atoms, 4×4×4 k-mesh, 8×8×8 k-mesh for the field's response in a reduced basis, 3×3×3 k-mesh for the exact exchange in that response, spin-polarised): 22 min on 16 vCPUs (Intel Xeon).", "Together these used 6.0 vCPU-hours."]}}